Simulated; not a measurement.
{"formula": "YAlSn", "space_group": "I4_1md", "property": "relaxed structure and formation energy", "method": {"name": "r²SCAN", "program": "dft", "known_error": "On alloys and other crystals with few anions or none in our tests, it missed measured formation enthalpies by 0.05 eV per atom and volumes by 1.5% on average. Its competing phases and elements may have used any of our builds. Put on one zero, their energies agreed within 0.13 meV per atom in nine of ten, but about one magnetic run in fifty ended in another state."}, "notes": ["The values with spin–orbit coupling rest on a further run, with no atom moved. All the others leave it out.", "The hull is built from a list of measured and predicted phases of these elements, in the same method. Most of those were relaxed by a learned potential and then loosely by DFT, which in a few left the potential's cell as it was.", "In our tests the cohesive energies of 22 transition metals missed by 0.4 eV per atom on average, and a compound carries its elements' errors in proportion.", "The states at the Fermi level are averaged over about 0.1 eV.", "The formation energy is relative to hcp Y (ferromagnetic in r²SCAN, unlike the real metal; the moments lower that metal by about 40 meV per Y atom), fcc Al and grey Sn.", "r²SCAN puts grey tin, the reference for Sn, about 0.1 eV per atom too far below white tin, the metal (against the real difference in Mehl et al., arXiv:2010.07168). So a metal's formation energy can be about 0.1 eV too high for each Sn atom, as our fit to measured intermetallics also finds, with a wide scatter. That changes its energy above the hull only where elemental Sn is a competing phase."], "structure": {"cell": {"a": 4.311, "c": 15.738}, "sites": [["Y", "4a", 0, 0, 0], ["Al", "4a", 0, 0, 0.4178], ["Sn", "4a", 0, 0, 0.5803]], "relaxed_in": "r²SCAN", "before_relaxation": {"source": "a guess, made by putting other elements into a known structure and scaling its cell", "space_group": "I4_1md", "cell": {"a": 4.384, "c": 14.992}, "sites": [["Y", "4a", 0, 0, 0], ["Al", "4a", 0, 0, 0.4177], ["Sn", "4a", 0, 0, 0.584]]}}, "values": {"formation_energy_eV_per_atom": -0.475, "energy_above_hull_meV_per_atom": 136, "cohesive_energy_eV_per_atom": 4.13, "band_gap_eV": 0.0, "states_at_fermi_level_per_eV_per_atom": 0.14, "unenhanced_sommerfeld_coefficient_mJ_per_K2_per_mol_of_atoms": 0.32, "density_g_per_cm3": 5.33, "volume_Å3_per_atom": 24.37, "magnetic_order": "none", "formation_energy_with_spin_orbit_eV_per_atom": -0.476, "band_gap_with_spin_orbit_eV": 0.0, "states_at_fermi_level_with_spin_orbit_per_eV_per_atom": 0.13, "dimensions_of_bonding": 3, "is_polar": true, "nearest_neighbours_Å": {"Al–Sn": 2.56, "Y–Sn": 3.3}, "neighbours": {"Y": "6 Sn (4 at 3.30 and 2 at 3.43 Å) and 6 Al (4 at 3.31 and 2 at 3.41 Å)", "Al": "3 Sn at 2.56 Å and 6 Y (4 at 3.31 and 2 at 3.41 Å)", "Sn": "3 Al at 2.56 Å and 6 Y (4 at 3.30 and 2 at 3.43 Å)"}, "lowest_mixture_of_other_formulas": [{"formula": "YAl3", "space_group": "P6_3/mmc", "share_of_atoms": 0.444, "formation_energy_eV_per_atom": -0.468, "structure_is_from": "the Materials Project"}, {"formula": "YSn2", "space_group": "Cmcm", "share_of_atoms": 0.333, "formation_energy_eV_per_atom": -0.639, "structure_is_from": "the Materials Project"}, {"formula": "YSn", "space_group": "Cmcm", "share_of_atoms": 0.222, "formation_energy_eV_per_atom": -0.853, "structure_is_by_analogy": true}], "energy_above_that_mixture_meV_per_atom": 136}, "notes_on_the_results": {"notes": ["DFT reaches this structure both by itself and after a learned potential has taken the relaxation's first steps. No distortion of lower symmetry was looked for, except any that an order of spins or orbitals brings, so the crystal may be unstable against one.", "Another structure of this formula, one built by analogy with a form of YAlGe, in space group Cmcm, lies 83 meV per atom below the crystal. That structure has a formation energy of −0.558 eV per atom and 23.6 Å³ per atom, and is listed with 6 atoms in its primitive cell. On its own mesh of k-points, that structure's gap is zero in r²SCAN.", "No lower state came from starting with parallel spins.", "It has no gap, as the valence and conduction bands overlap, by at least 0.30 eV.", "With spin–orbit coupling it has no gap, as the valence and conduction bands overlap by at least 0.29 eV. Without it there is none, as they overlap by at least 0.30 eV. The two overlaps come from different k-points, so a change in them needn't all be the coupling's."]}, "run_times": {"relaxation_and_ground_state": ["The learned potential PET-MAD, first guess at the structure, which DFT may not use (6 atoms): 8 s on 4 vCPUs (Intel Xeon).", "r²SCAN single point, 6 runs (6 atoms): from 7 s (243 k-points, light settings) to 14 s (576 k-points) on 4 vCPUs (Intel Xeon), summing to 68 s.", "r²SCAN relaxation, 2 runs (6 atoms): 13 s (100 k-points, 5 steps) and 19 s (243 k-points, 6 steps) on 4 vCPUs (Intel Xeon).", "r²SCAN relaxation (6 atoms, 576 k-points, 5 steps): 10 s on 16 vCPUs (Intel Xeon).", "r²SCAN single point with band energies, 3 runs (6 atoms, 400 k-points): from 13 s (bands at 26 k-points) to 33 s (bands at 172 k-points) on 4 vCPUs (Intel Xeon), summing to 64 s.", "r²SCAN single point with band energies (6 atoms, 400 k-points, bands at 546 k-points): 15 s on 16 vCPUs (Intel Xeon).", "r²SCAN single point with density of states (6 atoms, 147 k-points, 1,176-point k-mesh for the density of states): 17 s on 4 vCPUs (Intel Xeon).", "r²SCAN+SOC single point with density of states (6 atoms, 147 k-points, 1,176-point k-mesh for the density of states): 35 s on 16 vCPUs (Intel Xeon).", "r²SCAN+SOC single point with band energies (6 atoms, 147 k-points, bands at 11 k-points): 21 s on 4 vCPUs (Intel Xeon).", "Together these used 30 vCPU-minutes."]}}